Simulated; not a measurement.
{"formula": "MgMnPt6", "space_group": "P4/mmm", "property": "plasma frequency and Fermi velocity", "method": {"name": "r²SCAN", "program": "The DFT code and BoltzTraP2 26.3.1", "known_error": "In our tests on 28 metals, its plasma frequencies missed the measured ones by 13% in the median and were mostly too high, most of all in the magnets Fe and FeSn, at 1.7 and 2.6 times the measured."}, "notes": ["BoltzTraP2 interpolated the bands from 405 irreducible k-points. The sums over the Fermi surface are at 300 K, without spin–orbit coupling. The plasma frequency is Drude's, unscreened. All electrons are taken to have one mean free path λ, which isn't calculated. Correlations that make electrons heavier are left out.", "These are the figures of the magnetic order that is given, and can change much with that order.", "The remaining notes are on the crystal's structure and ground state.", "r²SCAN can give a metal moments that are too large, or that the real one lacks, and can choose the wrong order."], "structure": {"cell": {"a": 3.916, "c": 7.847}, "sites": [["Mg", "1a", 0, 0, 0], ["Mn", "1b", 0, 0, 0.5], ["Pt", "1c", 0.5, 0.5, 0], ["Pt", "1d", 0.5, 0.5, 0.5], ["Pt", "4i", 0, 0.5, 0.2521]], "relaxed_in": "r²SCAN", "starting_structure": "a calculated one from the Alexandria database"}, "values": {"plasma_frequency_eV": 5.72, "rms_fermi_velocity_1e5_m_per_s": 4.94, "resistivity_times_mean_free_path_1e-16_ohm_m2": 8.05, "lowest_plasma_frequency_eV": 5.62, "highest_plasma_frequency_eV": 5.78, "resistivity_times_mean_free_path_along_best_axis_1e-16_ohm_m2": 7.98, "resistivity_times_mean_free_path_along_worst_axis_1e-16_ohm_m2": 8.2, "spin_polarisation_of_current_percent": 3}, "ground_state": {"method": "r²SCAN", "program": "dft", "energy_above_hull_meV_per_atom": 0, "magnetic_order": "ferromagnetic"}, "notes_on_the_results": {"notes": ["The plasma frequency is 5.78 eV in the ab plane and 5.62 along c, with a root mean square of 5.72.", "The resistivity times λ is 7.98 × 10⁻¹⁶ Ω m² in the ab plane and 8.20 along c, with a harmonic mean of 8.05.", "The mean plasma frequency is 4.10 eV for the majority spin and 3.99 eV for the minority spin, which add in squares. In these sums the two spins have 0.41 and 0.36 states per eV and atom, with root-mean-square velocities of 4.87 and 5.02 × 10⁵ m/s. With one relaxation time, the current's spin polarisation is 3%, in favour of the majority spin."]}, "run_times": {"this_property": ["r²SCAN single point with band energies, 5 runs (8 atoms, 784 k-points, spin-polarised): from 14 s (bands at 72 k-points) to 27 s (bands at 320 k-points) on 16 vCPUs (AMD EPYC), summing to 96 s.", "BoltzTraP2, band interpolation and Boltzmann transport, 3 runs (8 atoms): from 13 s (13 bands, 168 irreducible k-points) to 15 s (15 bands, 405 irreducible k-points) on 4 vCPUs (AMD EPYC), summing to 42 s.", "Together these used 28 vCPU-minutes."]}}